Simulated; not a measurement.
{"material": "amorphous SiO₂/largely crystalline HfO₂ with an oxide layer of 75% Ti and 25% Nb", "family": "dipole layers between amorphous silica and largely crystalline hafnia", "design": {"dopant": "Ti", "codopant": "Nb", "share": 25}, "added_cations_1e14_per_cm2": {"Nb": 1.81, "Ti": 5.44}, "method": "Learned potentials made this structure. NEP89 quenched the two films, and PET-MAD relaxed them, and then, with every mass set to 25 u, melted the middle of the stack at 5000 K, held it at 3200 K for 4.5 ps, cooled it to 1400 K in 9 ps and then to 100 K, and relaxed it. r²SCAN at 500 eV (PAW, Γ point, dipole correction) then relaxed it for up to 12 steps, towards 0.12 eV/Å. Atoms tagged 0 stayed where the potentials put them, and those tagged 2 moved as one body. The undoped stacks' and crystalline oxides' values were calculated beforehand in the DFT code, with the same PAW files. A threshold shift is the vacuum step of a blank, which is the same stack with a layer of HfO₂, less this stack's.", "check_against_measurements": "This method missed its check: for six elements, differences between mean shifts were 0.32 V off, where 0.25 was allowed and predicting no change gives 0.44. That supports a large change's direction, and not its size. The other quantities are unchecked. No measured shift was compared for Nb. Measured with Ti alone, in other stacks: about +0.25 V for 1 nm of its oxide (Maeng et al., Applied Physics Letters 96, 082905, 2010).", "limits": "There is no silicon channel, gate metal or fixed charge, and the layer was put at the interface by hand. The potentials have no explicit long-range electrostatics. PET-MAD's energies favour large dipoles more than r²SCAN's do, so it probably exaggerates differences between layers. The slab's free faces can set its gap. The melt's height is fixed by an assumed volume for each oxide, which the added thickness mostly repeats.", "note": "This is one small glass. Its step scatters from glass to glass by 0.6 to 1.2 V, depending on the layer, so only the mean of many is a prediction. A state's shares are as the DFT code divides it among the atoms, and another division would give other shares.", "zero_of_the_shifts": "The blank only adds HfO₂ to HfO₂, which should shift nothing, yet its vacuum step lies 0.26 ± 0.05 V from that of the stack with no layer, for an unknown cause. So the zero of these shifts is unsure by about that much, and those from the blank were mostly more negative than the measured ones. This layer's mean shift is negative from the blank and positive from the stack with no layer, so the calculation doesn't show which way it moves a threshold.", "threshold_shift_of_all_cells_V": {"mean": -0.107, "standard_error": 0.066, "cells": 125, "mean_from_the_stack_with_no_layer": 0.155}, "r2SCAN": {"vacuum_step_hafnia_less_silica_eV": -1.81, "slab_gap_eV": 3.0, "highest_filled_state_shares": {"O": 0.93, "Si": 0.01, "Hf": 0.01, "Ti": 0.05, "Nb": 0.0}, "lowest_empty_state_shares": {"O": 0.2, "Si": 0.0, "Hf": 0.04, "Ti": 0.75, "Nb": 0.01}, "threshold_shift_V": 0.803, "largest_force_left_eV_per_angstrom": 0.39, "dopants": {"Nb": {"effective_coordination_number": 4.88, "oxygen_bond_angstrom": 1.932, "share_of_its_oxygens_on_Si": 0.2, "share_of_its_oxygens_on_Hf": 0.7}, "Ti": {"effective_coordination_number": 4.15, "oxygen_bond_angstrom": 1.862, "share_of_its_oxygens_on_Si": 0.15, "share_of_its_oxygens_on_Hf": 0.78}}, "Si_O_Si_bridges": 44, "oxygens_on_one_Si": 8, "O_O_bonds": 0}, "structure_from_the_learned_potentials": {"cell_angstrom": [10.5, 10.5, 29.0], "elements": "O Si O Si O O O O O O Si O Si O O O O Si O Si O O O Si O O Si O O O O Si Si Si O O Si O Si O O O O O O O Si Si Si O Si O Si Si O Si O O O O Si O Si Si O O O O O O Si O O Hf O O Hf Hf Hf Hf O Hf O O Hf O Hf Hf Hf Hf O Hf O O O Hf O O Hf Hf O O O O O O O O O O O Hf Hf O O O O O Hf O Hf Hf O Hf Hf O O O Hf O O O O O O O Hf O O O O O O O Ti Ti O O O O O O Ti Nb O Ti O Nb O O O O Ti O Ti O O O O", "tags": "0111001110100100101001000110011000001110001100011101000001111011111110112112122221121222211112211221122221221212112122212112111222211211111212111111111111111111111111111", "positions_angstrom": [[3.092, 1.121, 7.518], [8.344, 8.434, 10.489], [5.139, 5.68, 9.982], [4.193, 8.456, 12.811], [2.183, 6.984, 5.726], [3.866, 6.94, 7.767], [1.866, 2.308, 9.377], [9.767, 8.28, 9.688], [4.119, 2.787, 10.936], [9.058, 6.115, 8.436], [2.978, 10.4, 10.824], [5.565, 9.463, 7.359], [1.804, 0.98, 8.483], [0.215, 5.927, 10.438], [3.583, 2.873, 5.704], [0.832, 9.074, 6.365], [8.587, 1.602, 10.241], [8.568, 6.41, 6.925], [2.04, 10.207, 9.5], [7.041, 9.083, 7.921], [3.903, 4.361, 8.001], [6.672, 8.74, 16.3], [1.005, 6.893, 8.038], [4.42, 4.039, 6.486], [9.868, 6.897, 6.036], [4.951, 7.319, 11.974], [5.328, 1.716, 10.644], [9.535, 0.22, 5.357], [8.294, 2.97, 7.986], [7.587, 0.476, 15.294], [3.106, 9.145, 11.794], [8.001, 0.454, 5.89], [0.483, 0.132, 6.092], [3.167, 1.306, 5.912], [6.786, 10.088, 5.152], [8.024, 4.979, 6.303], [1.605, 5.433, 11.122], [6.456, 5.136, 12.086], [7.934, 5.382, 11.509], [7.524, 7.674, 7.167], [7.779, 2.079, 5.711], [0.487, 0.898, 7.538], [7.122, 8.856, 9.494], [8.054, 6.96, 11.095], [7.997, 10.326, 7.419], [5.934, 3.531, 6.693], [3.774, 6.914, 6.123], [7.837, 2.871, 9.541], [2.492, 2.568, 10.852], [2.279, 1.147, 11.679], [7.532, 3.424, 6.635], [3.999, 4.932, 12.614], [3.947, 5.738, 8.874], [5.308, 9.598, 5.762], [4.627, 8.132, 5.411], [0.841, 7.464, 6.514], [4.285, 0.281, 5.345], [6.244, 2.463, 9.527], [3.952, 1.124, 14.769], [8.38, 9.71, 11.502], [8.055, 0.812, 11.564], [4.343, 5.45, 5.659], [10.319, 6.82, 9.168], [5.029, 5.734, 11.65], [8.162, 4.246, 10.358], [1.649, 5.908, 12.66], [1.637, 3.818, 11.303], [2.7, 5.836, 9.965], [6.458, 1.216, 11.743], [1.712, 0.873, 5.28], [8.359, 4.969, 14.368], [4.464, 0.37, 10.302], [3.749, 3.148, 21.842], [5.478, 10.307, 15.294], [3.807, 3.82, 15.318], [8.95, 8.394, 23.796], [0.22, 6.589, 16.023], [10.247, 3.143, 23.424], [2.335, 8.396, 22.323], [4.999, 3.144, 23.426], [6.47, 10.144, 22.034], [1.064, 1.478, 14.679], [1.941, 1.568, 16.401], [8.999, 6.643, 21.838], [9.118, 10.083, 19.608], [8.95, 1.396, 23.796], [10.246, 6.643, 23.424], [10.248, 10.143, 23.425], [7.584, 1.394, 22.32], [1.51, 8.464, 18.393], [10.39, 4.896, 20.029], [4.03, 3.19, 19.73], [7.905, 3.238, 18.28], [8.999, 10.143, 21.839], [3.701, 8.397, 23.799], [6.683, 1.61, 18.358], [4.98, 6.563, 15.898], [3.7, 4.9, 23.8], [2.334, 4.897, 22.324], [4.218, 6.821, 19.668], [1.501, 8.216, 16.355], [0.891, 4.894, 23.846], [3.7, 1.397, 23.799], [8.95, 4.895, 23.797], [1.222, 6.646, 22.035], [0.479, 6.241, 17.979], [9.0, 3.144, 21.838], [6.143, 8.393, 23.844], [10.354, 1.274, 19.831], [6.472, 3.143, 22.035], [0.253, 3.2, 18.274], [4.998, 10.143, 23.425], [1.402, 1.418, 18.454], [7.974, 8.345, 20.158], [6.142, 1.394, 23.847], [7.836, 1.388, 20.178], [1.221, 3.144, 22.037], [1.221, 10.146, 22.036], [7.585, 4.894, 22.321], [5.132, 1.297, 19.663], [2.334, 1.395, 22.325], [9.11, 6.689, 19.672], [2.614, 8.352, 20.202], [7.584, 8.394, 22.321], [3.988, 10.115, 19.823], [0.014, 10.151, 17.828], [2.582, 4.892, 20.095], [3.749, 10.145, 21.841], [4.998, 6.643, 23.424], [6.47, 6.643, 22.034], [3.75, 6.647, 21.84], [5.687, 6.338, 18.208], [10.387, 8.306, 19.594], [0.892, 8.394, 23.848], [3.298, 7.794, 13.997], [2.592, 1.492, 20.185], [9.269, 3.072, 19.75], [5.174, 4.941, 20.144], [4.114, 9.14, 16.204], [0.892, 1.393, 23.848], [5.251, 9.456, 13.499], [6.142, 4.893, 23.846], [7.857, 4.921, 20.227], [2.603, 10.183, 18.355], [3.814, 2.305, 16.131], [2.618, 4.728, 13.862], [7.395, 6.158, 14.953], [8.851, 5.149, 12.826], [8.016, 0.052, 17.949], [2.022, 5.876, 15.355], [8.86, 1.42, 12.83], [5.377, 1.248, 16.835], [8.406, 1.923, 14.511], [3.337, 7.504, 15.862], [1.704, 3.171, 13.859], [9.199, 9.859, 16.317], [7.589, 3.543, 14.56], [6.749, 6.963, 16.536], [5.147, 8.572, 19.661], [10.333, 10.314, 15.026], [2.739, 3.153, 18.188], [5.467, 3.407, 18.243], [6.566, 4.823, 18.834], [9.277, 8.057, 16.237], [1.245, 4.688, 18.792], [3.059, 7.039, 18.015], [8.04, 6.182, 17.956], [9.693, 5.135, 15.255], [9.938, 2.338, 15.307]]}, "structure_after_r2SCAN": {"cell_angstrom": [10.5, 10.5, 29.0], "elements": "O Si O Si O O O O O O Si O Si O O O O Si O Si O O O Si O O Si O O O O Si Si Si O O Si O Si O O O O O O O Si Si Si O Si O Si Si O Si O O O O Si O Si Si O O O O O O Si O O Hf O O Hf Hf Hf Hf O Hf O O Hf O Hf Hf Hf Hf O Hf O O O Hf O O Hf Hf O O O O O O O O O O O Hf Hf O O O O O Hf O Hf Hf O Hf Hf O O O Hf O O O O O O O Hf O O O O O O O Ti Ti O O O O O O Ti Nb O Ti O Nb O O O O Ti O Ti O O O O", "tags": "0111001110100100101001000110011000001110001100011101000001111011111110112112122221121222211112211221122221221212112122212112111222211211111212111111111111111111111111111", "positions_angstrom": [[3.092, 1.121, 7.518], [8.357, 8.475, 10.462], [5.23, 5.778, 9.872], [4.552, 8.585, 12.682], [2.183, 6.984, 5.726], [3.866, 6.94, 7.767], [1.885, 2.276, 9.424], [9.752, 8.35, 9.604], [4.084, 2.915, 10.987], [9.058, 6.115, 8.436], [3.067, 10.47, 10.774], [5.565, 9.463, 7.359], [1.804, 0.98, 8.483], [0.252, 6.059, 10.463], [3.583, 2.873, 5.704], [0.832, 9.074, 6.365], [8.493, 1.541, 10.114], [8.568, 6.41, 6.925], [2.054, 10.215, 9.524], [7.041, 9.083, 7.921], [3.903, 4.361, 8.001], [7.022, 9.092, 16.152], [1.005, 6.893, 8.038], [4.42, 4.039, 6.486], [9.868, 6.897, 6.036], [5.362, 7.506, 11.811], [5.313, 1.888, 10.62], [9.535, 0.22, 5.357], [8.294, 2.97, 7.986], [8.463, 0.694, 15.286], [3.387, 9.243, 11.74], [8.001, 0.454, 5.89], [0.483, 0.132, 6.092], [3.167, 1.306, 5.912], [6.786, 10.088, 5.152], [8.024, 4.979, 6.303], [1.618, 5.469, 11.11], [6.649, 5.154, 11.978], [8.152, 5.401, 11.466], [7.524, 7.674, 7.167], [7.779, 2.079, 5.711], [0.487, 0.898, 7.538], [7.102, 8.845, 9.492], [8.178, 6.99, 11.074], [7.997, 10.326, 7.419], [5.934, 3.531, 6.693], [3.774, 6.914, 6.123], [7.869, 2.919, 9.535], [2.467, 2.634, 10.898], [2.354, 1.172, 11.744], [7.532, 3.424, 6.635], [4.233, 5.214, 12.481], [3.947, 5.738, 8.874], [5.308, 9.598, 5.762], [4.627, 8.132, 5.411], [0.841, 7.464, 6.514], [4.285, 0.281, 5.345], [6.24, 2.712, 9.578], [4.148, 1.277, 14.67], [8.341, 9.733, 11.493], [7.998, 0.834, 11.487], [4.343, 5.45, 5.659], [10.309, 6.869, 9.151], [5.308, 5.908, 11.51], [8.379, 4.234, 10.348], [1.787, 5.957, 12.636], [1.513, 3.856, 11.228], [2.742, 5.822, 9.978], [6.413, 1.276, 11.685], [1.712, 0.873, 5.28], [8.845, 5.153, 14.343], [4.455, 0.572, 10.158], [4.448, 3.507, 21.647], [5.753, 10.505, 15.164], [4.332, 4.106, 15.24], [9.648, 8.754, 23.601], [0.628, 6.937, 15.929], [10.945, 3.502, 23.23], [3.034, 8.755, 22.129], [5.697, 3.503, 23.231], [7.169, 10.503, 21.839], [2.015, 1.525, 14.362], [2.363, 2.007, 16.238], [9.697, 7.002, 21.644], [9.805, 10.469, 19.437], [9.648, 1.756, 23.601], [10.945, 7.002, 23.229], [10.946, 10.502, 23.23], [8.282, 1.753, 22.126], [2.123, 8.851, 18.227], [11.064, 5.341, 19.98], [4.79, 3.455, 19.536], [8.68, 3.554, 18.049], [9.697, 10.502, 21.644], [4.399, 8.756, 23.605], [7.406, 1.933, 18.059], [5.523, 6.875, 15.744], [4.399, 5.259, 23.605], [3.033, 5.256, 22.13], [4.854, 7.127, 19.474], [1.997, 8.457, 16.24], [1.589, 5.253, 23.652], [4.399, 1.756, 23.604], [9.649, 5.254, 23.602], [1.92, 7.005, 21.84], [0.858, 6.716, 17.916], [9.699, 3.503, 21.643], [6.842, 8.752, 23.649], [11.042, 1.676, 19.632], [7.17, 3.502, 21.841], [1.105, 3.681, 18.207], [5.696, 10.502, 23.23], [2.095, 1.744, 18.254], [8.626, 8.723, 19.974], [6.841, 1.752, 23.652], [8.526, 1.791, 19.969], [1.92, 3.503, 21.842], [1.92, 10.505, 21.841], [8.283, 5.253, 22.126], [5.871, 1.584, 19.391], [3.032, 1.754, 22.13], [9.747, 7.102, 19.485], [3.288, 8.706, 20.009], [8.282, 8.753, 22.126], [4.676, 10.445, 19.62], [0.711, 10.508, 17.701], [3.299, 5.168, 19.862], [4.448, 10.504, 21.646], [5.696, 7.002, 23.23], [7.169, 7.002, 21.839], [4.448, 7.006, 21.645], [6.272, 6.648, 18.002], [11.054, 8.719, 19.497], [1.591, 8.753, 23.653], [3.722, 7.815, 13.853], [3.312, 1.834, 20.021], [9.967, 3.436, 19.565], [5.873, 5.27, 19.958], [4.46, 9.344, 16.024], [1.591, 1.752, 23.654], [5.551, 9.641, 13.377], [6.841, 5.252, 23.652], [8.557, 5.273, 20.02], [3.291, 10.533, 18.16], [4.306, 2.649, 16.094], [2.98, 4.98, 13.765], [7.914, 6.411, 14.85], [9.117, 5.194, 12.744], [8.688, 0.345, 17.815], [2.45, 6.085, 15.375], [8.847, 1.525, 12.643], [5.996, 1.584, 16.525], [9.034, 2.159, 14.309], [3.81, 7.595, 15.736], [2.462, 3.309, 13.562], [9.914, 10.225, 16.088], [8.158, 3.738, 14.728], [7.322, 7.34, 16.378], [5.787, 8.874, 19.416], [11.199, 10.487, 14.892], [3.698, 3.16, 17.89], [6.24, 3.736, 18.07], [7.256, 5.179, 18.642], [9.686, 8.401, 16.017], [1.823, 5.256, 18.731], [3.545, 7.214, 17.899], [8.627, 6.574, 17.783], [10.238, 5.42, 15.102], [10.712, 2.498, 14.578]]}, "run_times": ["melt and quench of 2 cells with the learned potential PET-MAD, 64 runs (169 atoms): 2,472 to 5,498 s each on 4 vCPUs (AMD EPYC, Intel Xeon).", "r²SCAN relaxation, 127 runs (169 atoms): 113 to 826 s each on 16 vCPUs (AMD EPYC, Intel Xeon).", "HSE06 single point, 4 runs (169 atoms): 507 to 950 s each on 16 vCPUs (AMD EPYC, Intel Xeon)."]}